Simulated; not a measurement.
{"material": "amorphous SiO₂/largely crystalline HfO₂ with an oxide layer of 75% Al and 25% Gd", "family": "dipole layers between amorphous silica and largely crystalline hafnia", "design": {"dopant": "Al", "codopant": "Gd", "share": 25}, "added_cations_1e14_per_cm2": {"Al": 5.44, "Gd": 1.81}, "method": "Learned potentials made this structure. NEP89 quenched the two films, and PET-MAD relaxed them, and then, with every mass set to 25 u, melted the middle of the stack at 5000 K, held it at 3200 K for 4.5 ps, cooled it to 1400 K in 9 ps and then to 100 K, and relaxed it. r²SCAN in VASP at 420 eV (PAW, Γ point, dipole correction) then relaxed it for up to 12 steps, towards 0.12 eV/Å. Atoms tagged 0 stayed where the potentials put them, and those tagged 2 moved as one body. A threshold shift is the vacuum step of a blank, which is the same stack with a layer of HfO₂, less this stack's. The learned potential is poor for open 4f shells, so it melted Y in place of Gd, and only the DFT relaxation tells the two apart. There Gd is trivalent, with its 4f electrons held in the core, so their levels are left out of the gap. Our DFT code has no PAW file of Eu, Gd or Yb with 4f in the core, so VASP calculated these cells. The undoped ones are our DFT code's.", "check_against_measurements": "This method missed its check: for six elements, differences between mean shifts were 0.32 V off, where 0.25 was allowed and predicting no change gives 0.44. That supports a large change's direction, and not its size. The other quantities are unchecked. Measured with Al alone, in other stacks: +40 mV for each 10¹⁴/cm² (Suarez-Segovia et al., IEEE Electron Device Letters), and +0.12 V for 0.56 nm of its oxide (Zheng et al., IEEE Transactions on Electron Devices, 2022). Measured with Gd alone, in other stacks: about −0.35 V from a cap of unknown dose, though +0.11 V without the gate's silicon overlayer (Caraveo-Frescas et al., Applied Physics Letters, 2012).", "limits": "There is no silicon channel, gate metal or fixed charge, and the layer was put at the interface by hand. The potentials have no explicit long-range electrostatics. PET-MAD's energies favour large dipoles more than r²SCAN's do, so it probably exaggerates differences between layers. The slab's free faces can set its gap. The melt's height is fixed by an assumed volume for each oxide, which the added thickness mostly repeats.", "note": "This is one small glass. Its step scatters from glass to glass by 0.6 to 1.2 V, depending on the layer, so only the mean of many is a prediction. A state's shares are of its weight inside VASP's PAW spheres, and another division would give other shares.", "zero_of_the_shifts": "The blank only adds HfO₂ to HfO₂, which should shift nothing, yet its vacuum step lies 0.26 ± 0.05 V from that of the stack with no layer, for an unknown cause. So the zero of these shifts is unsure by about that much, and those from the blank were mostly more negative than the measured ones. This layer's mean shift is negative from the blank and positive from the stack with no layer, so the calculation doesn't show which way it moves a threshold.", "threshold_shift_of_all_cells_V": {"mean": -0.094, "standard_error": 0.076, "cells": 127, "mean_from_the_stack_with_no_layer": 0.171}, "r2SCAN": {"vacuum_step_hafnia_less_silica_eV": -2.299, "slab_gap_eV": 3.957, "highest_filled_state_shares": {"Si": 0.0, "O": 0.98, "Hf": 0.0, "Gd": 0.01, "Al": 0.0}, "lowest_empty_state_shares": {"Si": 0.0, "O": 0.14, "Hf": 0.85, "Gd": 0.0, "Al": 0.0}, "threshold_shift_V": 0.606, "largest_force_left_eV_per_angstrom": 0.081, "dopants": {"Al": {"effective_coordination_number": 3.97, "oxygen_bond_angstrom": 1.781, "share_of_its_oxygens_on_Si": 0.52, "share_of_its_oxygens_on_Hf": 0.48}, "Gd": {"effective_coordination_number": 5.68, "oxygen_bond_angstrom": 2.332, "share_of_its_oxygens_on_Si": 0.5, "share_of_its_oxygens_on_Hf": 0.4}}, "Si_O_Si_bridges": 41, "oxygens_on_one_Si": 14, "O_O_bonds": 0}, "structure_from_the_learned_potentials": {"cell_angstrom": [10.5, 10.5, 29.0], "elements": "Si O O O O O Si O O O O O Si Si O Si O O O Si O O O Si O Si Si Si O O Si Si O Si Si Si O O O Si Si O Si O O Si O O O O O Si O Si O O O O Si O Si O Si O O O O O O O O O O O O O O O Hf Hf O O O O O Hf Hf Hf Hf O O O O O O O Hf O Hf Hf O Hf O Hf Hf O O O O O Hf O O O O O O Hf O O O Hf O O Hf Hf O Hf O O Hf O Hf Hf O Hf O O O O O O Hf Hf Gd Gd O O O O Al Al Al Al Al O O O O O O O Al O", "tags": "11011111001111111000010010000111011000100000100000101010101000101110011111122212122121211121221121222221222111211212211212111112221221221112221111111111111111111111", "positions_angstrom": [[0.892, 1.462, 11.653], [2.444, 5.002, 13.181], [5.498, 1.942, 7.969], [5.207, 8.548, 12.12], [6.872, 2.106, 13.554], [3.542, 7.556, 10.316], [2.424, 6.591, 9.642], [10.423, 0.966, 15.239], [8.62, 5.064, 6.87], [3.021, 6.167, 8.176], [2.244, 0.546, 11.599], [6.414, 3.61, 11.302], [4.748, 8.602, 10.572], [5.746, 2.831, 12.637], [4.468, 6.777, 13.928], [5.553, 3.934, 16.222], [5.949, 6.18, 11.636], [2.45, 4.68, 5.967], [6.457, 4.384, 8.198], [3.416, 8.642, 6.43], [3.221, 0.674, 7.609], [7.807, 5.616, 9.695], [1.993, 8.897, 7.226], [6.089, 3.212, 7.147], [9.315, 3.484, 13.994], [8.752, 9.887, 7.492], [2.376, 6.126, 6.661], [6.188, 8.374, 7.981], [5.011, 3.895, 6.144], [3.698, 2.025, 10.047], [1.569, 4.574, 11.945], [3.764, 0.912, 11.198], [9.232, 0.253, 6.192], [7.11, 5.111, 11.136], [9.438, 4.926, 13.285], [0.744, 7.982, 7.753], [3.233, 3.182, 7.962], [9.786, 8.64, 7.664], [1.09, 7.493, 9.282], [7.53, 5.58, 7.985], [8.826, 3.444, 6.771], [0.48, 1.343, 7.81], [0.002, 1.269, 6.25], [3.533, 9.895, 5.4], [2.11, 5.295, 10.559], [3.462, 3.5, 6.363], [7.404, 2.807, 6.299], [4.726, 8.61, 7.364], [8.807, 0.345, 8.811], [3.287, 2.171, 5.456], [0.322, 8.903, 14.64], [3.953, 1.818, 8.511], [0.034, 0.552, 12.705], [2.821, 0.724, 6.003], [8.12, 5.254, 12.384], [9.991, 2.781, 5.843], [4.75, 1.551, 12.285], [9.069, 2.975, 8.313], [5.659, 7.185, 12.87], [6.768, 6.92, 7.563], [9.789, 1.638, 8.87], [0.836, 6.633, 6.823], [10.139, 10.39, 14.12], [7.237, 9.408, 7.318], [4.305, 10.132, 10.376], [10.444, 1.666, 10.34], [1.472, 2.939, 11.943], [3.229, 7.18, 5.749], [1.272, 0.677, 5.489], [6.747, 7.592, 14.002], [4.926, 3.901, 13.512], [6.022, 8.406, 9.58], [1.014, 5.414, 18.792], [9.171, 5.479, 19.884], [9.086, 0.116, 18.023], [10.188, 5.459, 23.551], [2.131, 5.465, 23.59], [7.699, 3.717, 21.782], [2.561, 2.0, 18.397], [0.983, 0.209, 23.171], [7.841, 1.614, 15.993], [10.225, 3.709, 21.593], [2.132, 8.958, 23.59], [6.577, 0.148, 17.973], [4.933, 5.471, 23.532], [10.459, 0.178, 19.511], [3.563, 8.964, 22.055], [10.339, 3.637, 19.308], [2.598, 5.637, 17.429], [6.323, 2.157, 19.414], [4.934, 1.97, 23.533], [1.287, 0.276, 17.835], [10.225, 7.211, 21.594], [4.974, 7.216, 21.573], [1.125, 8.933, 19.656], [6.419, 5.533, 19.871], [8.816, 5.467, 22.078], [3.747, 7.244, 17.884], [8.816, 1.967, 22.078], [0.983, 7.212, 23.172], [7.701, 7.219, 21.782], [6.224, 0.219, 23.165], [4.933, 8.968, 23.529], [2.558, 9.079, 18.152], [0.985, 3.71, 23.172], [2.445, 0.211, 21.772], [4.973, 3.714, 21.577], [8.941, 7.161, 17.892], [8.673, 3.731, 18.037], [6.333, 8.921, 19.748], [6.226, 3.718, 23.165], [0.748, 2.863, 17.523], [9.104, 8.891, 19.895], [7.373, 5.468, 23.595], [3.891, 1.963, 19.951], [2.448, 3.714, 21.775], [10.188, 8.967, 23.55], [7.732, 8.934, 18.264], [2.673, 1.658, 16.154], [2.135, 1.96, 23.59], [5.99, 4.382, 17.762], [6.226, 7.218, 23.162], [6.942, 4.26, 15.472], [1.074, 7.769, 17.448], [5.121, 7.197, 19.491], [7.689, 5.523, 18.351], [1.129, 1.982, 19.83], [3.564, 1.963, 22.058], [7.376, 1.97, 23.6], [7.697, 0.22, 21.783], [5.01, 3.852, 19.5], [7.373, 8.97, 23.596], [3.564, 5.466, 22.058], [5.28, 0.263, 19.501], [2.445, 7.214, 21.77], [8.815, 8.969, 22.076], [3.825, 9.013, 19.831], [9.092, 1.921, 19.845], [3.854, 5.554, 19.945], [4.972, 0.217, 21.576], [10.193, 1.96, 23.546], [10.224, 0.207, 21.591], [10.453, 7.216, 19.289], [7.85, 1.777, 18.083], [5.178, 8.092, 15.762], [8.71, 7.824, 14.833], [9.611, 6.033, 14.438], [2.099, 6.279, 15.646], [3.365, 3.812, 18.158], [0.065, 5.084, 12.138], [7.861, 2.929, 14.736], [4.284, 0.922, 16.145], [3.837, 5.119, 14.129], [7.205, 0.091, 15.264], [1.547, 7.962, 15.662], [5.401, 10.319, 15.318], [2.983, 8.966, 16.049], [3.927, 0.316, 17.913], [8.539, 10.024, 14.122], [5.215, 2.377, 16.359], [6.383, 7.197, 17.788], [4.252, 4.91, 15.904], [0.96, 1.481, 16.41], [7.426, 9.01, 16.209]]}, "structure_after_r2SCAN": {"cell_angstrom": [10.5, 10.5, 29.0], "elements": "Si O O O O O Si O O O O O Si Si O Si O O O Si O O O Si O Si Si Si O O Si Si O Si Si Si O O O Si Si O Si O O Si O O O O O Si O Si O O O O Si O Si O Si O O O O O O O O O O O O O O O Hf Hf O O O O O Hf Hf Hf Hf O O O O O O O Hf O Hf Hf O Hf O Hf Hf O O O O O Hf O O O O O O Hf O O O Hf O O Hf Hf O Hf O O Hf O Hf Hf O Hf O O O O O O Hf Hf Gd Gd O O O O Al Al Al Al Al O O O O O O O Al O", "tags": "11011111001111111000010010000111011000100000100000101010101000101110011111122212122121211121221121222221222111211212211212111112221221221112221111111111111111111111", "positions_angstrom": [[1.002, 1.674, 11.59], [2.512, 5.098, 13.279], [5.498, 1.942, 7.969], [5.273, 8.767, 12.07], [7.011, 2.335, 13.64], [3.584, 7.77, 10.227], [2.504, 6.713, 9.623], [10.627, 1.406, 15.162], [8.62, 5.064, 6.87], [3.021, 6.167, 8.176], [2.379, 0.784, 11.676], [6.558, 3.799, 11.381], [4.797, 8.785, 10.528], [5.856, 3.026, 12.668], [4.581, 7.037, 13.839], [5.737, 4.451, 16.128], [6.058, 6.381, 11.632], [2.45, 4.68, 5.967], [6.457, 4.384, 8.198], [3.416, 8.642, 6.43], [3.221, 0.674, 7.609], [7.851, 5.683, 9.656], [1.993, 8.897, 7.226], [6.089, 3.212, 7.147], [9.493, 3.9, 13.94], [8.752, 9.887, 7.492], [2.376, 6.126, 6.661], [6.188, 8.374, 7.981], [5.011, 3.895, 6.144], [3.78, 2.179, 10.045], [1.694, 4.788, 11.959], [3.891, 1.1, 11.212], [9.232, 0.253, 6.192], [7.212, 5.306, 11.133], [9.6, 5.341, 13.212], [0.744, 7.982, 7.753], [3.233, 3.182, 7.962], [9.786, 8.64, 7.664], [1.112, 7.524, 9.288], [7.53, 5.58, 7.985], [8.826, 3.444, 6.771], [0.48, 1.343, 7.81], [0.002, 1.269, 6.25], [3.533, 9.895, 5.4], [2.35, 5.468, 10.629], [3.462, 3.5, 6.363], [7.404, 2.807, 6.299], [4.726, 8.61, 7.364], [8.807, 0.345, 8.811], [3.287, 2.171, 5.456], [0.415, 9.325, 14.611], [3.953, 1.818, 8.511], [0.12, 0.844, 12.652], [2.821, 0.724, 6.003], [8.266, 5.551, 12.312], [9.991, 2.781, 5.843], [4.911, 1.735, 12.282], [9.069, 2.975, 8.313], [5.796, 7.437, 12.83], [6.768, 6.92, 7.563], [9.789, 1.638, 8.87], [0.836, 6.633, 6.823], [10.254, 10.797, 14.101], [7.237, 9.408, 7.318], [4.389, 10.328, 10.344], [10.534, 1.742, 10.289], [1.503, 3.175, 11.846], [3.229, 7.18, 5.749], [1.272, 0.677, 5.489], [6.866, 7.939, 13.953], [5.026, 4.089, 13.542], [6.072, 8.505, 9.575], [1.212, 6.039, 18.663], [9.375, 6.146, 19.718], [9.274, 0.728, 17.898], [10.431, 6.101, 23.371], [2.374, 6.107, 23.41], [7.942, 4.359, 21.602], [2.76, 2.607, 18.248], [1.226, 0.852, 22.991], [8.036, 2.142, 15.928], [10.468, 4.351, 21.413], [2.375, 9.601, 23.41], [6.785, 0.797, 17.888], [5.175, 6.113, 23.352], [10.665, 0.813, 19.344], [3.806, 9.606, 21.876], [10.555, 4.275, 19.128], [2.821, 6.206, 17.363], [6.521, 2.796, 19.29], [5.177, 2.612, 23.354], [1.486, 0.91, 17.705], [10.468, 7.853, 21.414], [5.216, 7.858, 21.393], [1.329, 9.58, 19.526], [6.616, 6.144, 19.732], [9.059, 6.109, 21.898], [3.945, 7.87, 17.735], [9.058, 2.609, 21.898], [1.226, 7.854, 22.992], [7.944, 7.861, 21.602], [6.466, 0.861, 22.985], [5.175, 9.61, 23.35], [2.736, 9.698, 18.017], [1.227, 4.353, 22.992], [2.688, 0.853, 21.592], [5.215, 4.356, 21.397], [9.126, 7.79, 17.661], [8.871, 4.363, 17.9], [6.521, 9.531, 19.569], [6.468, 4.36, 22.985], [0.928, 3.481, 17.371], [9.306, 9.492, 19.718], [7.615, 6.111, 23.415], [4.096, 2.56, 19.788], [2.69, 4.356, 21.595], [10.431, 9.609, 23.37], [7.894, 9.578, 18.09], [2.856, 2.288, 16.018], [2.377, 2.602, 23.41], [6.218, 4.988, 17.62], [6.468, 7.861, 22.982], [7.075, 4.744, 15.28], [1.223, 8.413, 17.364], [5.33, 7.814, 19.326], [7.892, 6.148, 18.231], [1.338, 2.626, 19.672], [3.807, 2.606, 21.878], [7.618, 2.612, 23.42], [7.94, 0.862, 21.604], [5.236, 4.453, 19.343], [7.615, 9.612, 23.416], [3.806, 6.108, 21.878], [5.461, 0.882, 19.342], [2.687, 7.856, 21.591], [9.058, 9.612, 21.896], [4.028, 9.642, 19.68], [9.313, 2.556, 19.69], [4.06, 6.186, 19.762], [5.214, 0.859, 21.397], [10.435, 2.603, 23.366], [10.466, 0.849, 21.411], [10.632, 7.877, 19.112], [8.046, 2.398, 17.969], [5.277, 8.641, 15.626], [8.811, 8.257, 14.915], [9.734, 6.498, 14.308], [2.238, 6.826, 15.622], [3.566, 4.403, 18.07], [0.237, 5.439, 12.077], [8.031, 3.399, 14.666], [4.435, 1.508, 16.015], [3.969, 5.394, 14.071], [7.272, 0.734, 15.024], [1.685, 8.494, 15.592], [5.474, 10.901, 15.141], [3.089, 9.544, 15.924], [4.105, 0.892, 17.761], [8.658, 10.471, 14.101], [5.419, 2.901, 16.376], [6.583, 7.766, 17.658], [4.399, 5.366, 15.832], [1.142, 2.108, 16.251], [7.414, 9.636, 16.097]]}, "run_times": ["melt and quench of 2 cells with the learned potential PET-MAD, 64 runs (164 atoms): 2,095 to 5,584 s each on 4 vCPUs (AMD EPYC, Intel Xeon).", "r²SCAN relaxation in VASP, 128 runs (164 atoms): 663 to 18,390 s each on 16 vCPUs (AMD EPYC, Intel Xeon).", "HSE06 single point in VASP, 4 runs (164 atoms): 1,049 to 1,639 s each on 16 vCPUs (AMD EPYC, Intel Xeon)."]}